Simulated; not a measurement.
{"series": "Knocking Hf, kicked with all its shared ligands, off a rearranged form of amorphous HfO₂ with F, along the normal, after a modification (O replaced by 2 F)", "what_changes": "the coverage, and with it the site", "about": "These values are gathered from the members' own records, and the series may have further members that aren't given here. A pair of members is compared in the methods that have both. The methods disagree on it if two put it in opposite orders, each by more than any stated margin, and it's otherwise too close to tell if one is within that margin. Signs are counted likewise. A percentage is null where the mean size is within the margin. Agreement between methods doesn't show that they're right.", "quantities": [{"quantity": "the least kick that takes it off, in eV"}, {"quantity": "the frozen removal energy, in eV", "methods_and_checks": ["In VASP, on few k-points. The energy to take the kicked atoms far away with every atom frozen, theirs and the slab's, as single points on the r²SCAN structure. The slab and the free atoms are each neutral, and each the lowest that a few starting spins led to. The other methods start from r²SCAN's electronic states, and only rVV10 has long-range dispersion. Nothing relaxes, so it's more than a desorption energy. It can't be measured."], "members": [{"member": "none: HfF₄ from atom 63, with 5 bonds to Hf and O", "note": "Its own record lists doubts.", "r²SCAN": 12.96, "r²SCAN+rVV10": 13.37, "PBEsol": 12.18, "RPBE": 10.24, "HSE06": 12.74}, {"member": "2 in the cell, or 1.7 per nm²: HfF₅ from atom 63, with 7 bonds to F, Hf and O", "note": "Its own record lists doubts.", "r²SCAN": 14.33, "r²SCAN+rVV10": 14.82, "PBEsol": 13.49, "RPBE": 11.18, "HSE06": 14.19}, {"member": "3 in the cell, or 2.5 per nm²: HfF₄ from atom 61, with 5 bonds to F, Hf and O", "note": "Its own record lists doubts.", "r²SCAN": 11.59, "r²SCAN+rVV10": 12.04, "PBEsol": 10.79, "RPBE": 8.93, "HSE06": 11.26}, {"member": "4 in the cell, or 3.3 per nm²: HfF₅ from atom 77, with 6 bonds to F, Hf and O", "note": "Its own record lists doubts.", "r²SCAN": 14.56, "r²SCAN+rVV10": 15.12, "PBEsol": 13.56, "RPBE": 11.24, "HSE06": 14.49}, {"member": "6 in the cell, or 5.0 per nm²: HfF₅ from atom 62, with 6 bonds to F and Hf", "note": "Its own record lists doubts.", "r²SCAN": 14.46, "r²SCAN+rVV10": 14.96, "PBEsol": 13.46, "RPBE": 11.27, "HSE06": 14.44}], "agreement": {"margin": 0.1, "all methods": {"on_each_member's_sign": {"agree": 5, "disagree": 0}, "on_each_pair's_order": {"agree": 7, "disagree": 0, "too_close_to_tell": 3}}, "r²SCAN+rVV10 against r²SCAN": {"on_each_member's_sign": {"agree": 5, "disagree": 0}, "on_each_pair's_order": {"agree": 9, "disagree": 0, "too_close_to_tell": 1}, "mean_difference": 0.482, "mean_absolute_difference_as_percent_of_the_mean_size": 3.5, "mean_absolute_difference_in_changes_between_members_as_percent_of_their_mean_size": 4.7}, "PBEsol against r²SCAN": {"on_each_member's_sign": {"agree": 5, "disagree": 0}, "on_each_pair's_order": {"agree": 7, "disagree": 0, "too_close_to_tell": 3}, "mean_difference": -0.884, "mean_absolute_difference_as_percent_of_the_mean_size": 6.5, "mean_absolute_difference_in_changes_between_members_as_percent_of_their_mean_size": 8.6}, "RPBE against r²SCAN": {"on_each_member's_sign": {"agree": 5, "disagree": 0}, "on_each_pair's_order": {"agree": 7, "disagree": 0, "too_close_to_tell": 3}, "mean_difference": -3.01, "mean_absolute_difference_as_percent_of_the_mean_size": 22.2, "mean_absolute_difference_in_changes_between_members_as_percent_of_their_mean_size": 24.1}, "HSE06 against r²SCAN": {"on_each_member's_sign": {"agree": 5, "disagree": 0}, "on_each_pair's_order": {"agree": 9, "disagree": 0, "too_close_to_tell": 1}, "mean_difference": -0.156, "mean_absolute_difference_as_percent_of_the_mean_size": 1.1, "mean_absolute_difference_in_changes_between_members_as_percent_of_their_mean_size": 10.3}}}]}